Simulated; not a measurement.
{"formula": "Nb3Co4Ga2", "space_group": "P-3m1", "property": "electric field gradients and quadrupole couplings", "method": {"name": "r²SCAN", "program": "dft", "known_error": "In our tests on 74 crystals, none a known magnet or with a U, 83 quadrupole couplings lay typically 10% from the measured ones, but small ones can be far off, and in four salts with nearly degenerate d orbitals Fe's Mössbauer splittings were mostly 1.6 to 3 times too large."}, "notes": ["The gradients are for atoms at rest. Vzz is the tensor's principal value of largest size. A coupling is the size of eQVzz/h, for the isotope's tabulated quadrupole moment Q (Stone, IAEA, INDC(NDS)-0833, 2021). A site's number counts its element's sites in the structure's order.", "The gradients are those of the magnetic state, whose order, uneven filling of the orbitals or slight distortion can give a site a gradient or an asymmetry that the structure's symmetry forbids. Where it makes a site's atoms differ, the largest is given. An NQR line leaves out the hyperfine field of that order, which would split it.", "The remaining notes are on the crystal's structure and ground state.", "r²SCAN puts the magnetic metals Cr, Fe and Co too low in energy beside many of their compounds, so one that has been made can seem unstable, most of all where that element is among its competing phases.", "r²SCAN can give a metal moments that are too large, or that the real one lacks, and can choose the wrong order."], "structure": {"cell": {"a": 4.235, "c": 7.928}, "sites": [["Nb", "1a", 0, 0, 0], ["Nb", "2d", "1/3", "2/3", 0.4202], ["Co", "2c", 0, 0, 0.3331], ["Co", "2d", "1/3", "2/3", 0.1007], ["Ga", "2d", "1/3", "2/3", 0.7825]], "relaxed_in": "r²SCAN", "starting_structure": "a calculated one from the Alexandria database"}, "values": {"sites": {"Nb1": {"Vzz_1e21_V_per_m2": 1.86, "asymmetry": 0.0, "isotope": "93Nb", "quadrupole_coupling_size_MHz": 14.4, "highest_NQR_line_MHz": 2.4}, "Nb2": {"Vzz_1e21_V_per_m2": 1.61, "asymmetry": 0.0, "isotope": "93Nb", "quadrupole_coupling_size_MHz": 12.5, "highest_NQR_line_MHz": 2.08}, "Co1": {"Vzz_1e21_V_per_m2": -0.22, "asymmetry": 0.0, "isotope": "59Co", "quadrupole_coupling_size_MHz": 2.22, "highest_NQR_line_MHz": 0.476}, "Co2": {"Vzz_1e21_V_per_m2": 0.56, "asymmetry": 0.0, "isotope": "59Co", "quadrupole_coupling_size_MHz": 5.66, "highest_NQR_line_MHz": 1.21}, "Ga": {"Vzz_1e21_V_per_m2": -1.11, "asymmetry": 0.0, "Vzz_axis": "along c (towards a neighbouring Co)", "isotope": "69Ga", "quadrupole_coupling_size_MHz": 4.6, "highest_NQR_line_MHz": 2.3}}}, "ground_state": {"method": "r²SCAN", "program": "dft", "energy_above_hull_meV_per_atom": 96, "magnetic_order": "ferromagnetic"}, "notes_on_the_results": {"notes": ["By Löwdin's projections, Ga's p orbital along the axis of Vzz holds 0.93 electrons, and the two across it 0.93 each on average. These counts move charge from anions to cations, so they compare only between sites with like neighbours, and to about 0.03 electron. In our tests an imbalance of under 0.2 electron followed the gradient poorly.", "At Nb1, Nb2, Co1 and Co2, a coarser mesh of k-points may change the gradient by up to a quarter, or by 0.04 × 10²¹ V/m² where it is small."]}, "run_times": {"this_property": ["r²SCAN single point with electric field gradients, 2 runs (9 atoms, spin-polarised): 67 s (1,800 k-points) and 1.8 min (3,993 k-points) on 16 vCPUs (Intel Xeon).", "r²SCAN single point (9 atoms, 900 k-points, spin-polarised): 65 s on 16 vCPUs (Intel Xeon).", "Together these used 64 vCPU-minutes."]}}